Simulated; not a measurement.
{"formula": "SrI2·H2O", "space_group": "Pnma", "property": "Bader charges", "method": {"name": "r²SCAN, with Bader's analysis of the density", "program": "our DFT code", "known_error": "In our tests on over 100 crystals, our DFT code's and VASP's mean charges of an element differed by 0.01 e in the median, and by about 0.3 e at most, in perchlorates, where our DFT code's match a calculation with all the electrons."}, "notes": ["A Bader charge is not an oxidation state: in a salt it's usually smaller, and in an alloy it also counts how the atoms share the space.", "Our own script averages the atoms' charges, and gives any maximum of the density on a bond between two like atoms of a non-metal or metalloid to those atoms.", "The values leave out spin–orbit coupling.", "The remaining notes are on the crystal's structure and ground state.", "The gap in r²SCAN is typically 20 to 30% too narrow, by our tests.", "With spin–orbit coupling a gap in r²SCAN is usually too narrow, so it needn't be nearer the real one than the gap without."], "values": {"mean_charges_e": {"Sr": 1.61, "O": -1.28, "H": 0.61, "I": -0.77}, "mean_basin_volumes_Å3": {"Sr": 19.9, "O": 16.5, "H": 2.5, "I": 50.6}}, "structure": {"cell": {"a": 13.261, "b": 4.487, "c": 9.598}, "sites": [["Sr", "4c", 0.2171, 0.25, 0.1235], ["O", "4c", 0.1721, 0.25, 0.6223], ["H", "4c", 0.1244, 0.25, 0.6993], ["H", "4c", 0.1301, 0.25, 0.5391], ["I", "4c", 0.3917, 0.25, 0.847], ["I", "4c", 0.3851, 0.25, 0.3987]], "relaxed_in": "r²SCAN", "starting_structure": "a calculated one from the Materials Project"}, "ground_state": {"method": "r²SCAN", "program": "our DFT code", "energy_above_hull_meV_per_atom": 0, "magnetic_order": "none"}, "run_times": {"this_property": ["Our DFT code, r²SCAN single point with Bader charges (24 atoms, 72 k-points): 21 s on 16 vCPUs (AMD EPYC)."]}}